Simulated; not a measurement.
{"formula": "NaLiGe4O9", "space_group": "Pca2_1", "property": "band gap", "method": {"name": "HSE06, without phonons or spin–orbit coupling, but for the values that name the coupling", "program": "dft", "known_error": "In our tests on crystals other than halides to which it gave 4 to 6 eV, HSE06 missed 14 measured band gaps by 0.4 eV on average, nearly always too narrow, and 28 edges of absorption by as much, either way."}, "structure": {"cell": {"a": 15.944, "b": 4.678, "c": 9.342}, "sites": [["Na", "4a", 0.0457, 0.0258, 0], ["Li", "4a", 0.2368, 0.9628, 0.2145], ["Ge", "4a", 0.098, 0.5094, 0.2717], ["Ge", "4a", 0.0953, 0.4928, 0.6891], ["Ge", "4a", 0.155, 0.9986, 0.48], ["Ge", "4a", 0.2063, 0.5004, 0.9787], ["O", "4a", -0.0035, 0.6583, 0.7175], ["O", "4a", 0.0712, 0.772, 0.395], ["O", "4a", 0.0729, 0.2234, 0.5662], ["O", "4a", 0.1309, 0.3551, 0.8572], ["O", "4a", 0.1429, 0.6718, 0.1141], ["O", "4a", 0.163, 0.2254, 0.3159], ["O", "4a", 0.1638, 0.7654, 0.642], ["O", "4a", 0.2377, 0.7652, 0.3915], ["O", "4a", 0.2416, 0.222, 0.5632]], "relaxed_in": "r²SCAN", "starting_structure": "a measured one from the Crystallography Open Database"}, "values": {"band_gap_eV": 4.8, "gap_type": "direct", "valence_top_at": "Γ", "conduction_bottom_at": "Γ", "least_direct_gap_eV": 4.8, "band_gap_with_spin_orbit_eV": 4.8}, "ground_state": {"method": "r²SCAN", "program": "dft", "energy_above_hull_meV_per_atom": 0, "band_gap_eV": 3.62, "magnetic_order": "none"}, "notes_on_the_results": {"notes": ["Spin–orbit coupling doesn't change the gap in r²SCAN on this structure, and so is taken not to change HSE06's."]}, "run_times": {"this_property": ["HSE06 single point with band energies (60 atoms, 8 k-points, bands at 5 k-points): 76 s on 32 vCPUs (Intel Xeon).", "r²SCAN+SOC single point with band energies (60 atoms, 16 k-points, with a search for the band edges over many further k-points): 22 min on 16 vCPUs (Intel Xeon).", "Together these used 6.4 vCPU-hours.", "Of these, the runs added for a study of the band edges with spin–orbit coupling (methods run: r²SCAN+SOC) used 5.8 vCPU-hours.", "A calculation may also rest on runs that weren't added for it."]}}